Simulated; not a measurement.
{"formula": "ScRh2In", "space_group": "P4/mmm", "property": "relaxed structure and formation energy", "method": {"name": "r²SCAN", "program": "dft", "known_error": "On alloys and other crystals with few anions or none in our tests, it missed measured formation enthalpies by 0.05 eV per atom and volumes by 1.5% on average. Its competing phases and elements may have used any of our builds. Put on one zero, their energies agreed within 0.13 meV per atom in nine of ten, but about one magnetic run in fifty ended in another state."}, "notes": ["A learned potential took the relaxation's first steps, and DFT finished it. No distortion of lower symmetry was looked for, except any that an order of spins or orbitals brings, so the crystal may be unstable against one.", "The hull is built from a list of measured and predicted phases of these elements, in the same method. Most of those were relaxed by a learned potential and then loosely by DFT, which in a few left the potential's cell as it was.", "In our tests the cohesive energies of 22 transition metals missed by 0.4 eV per atom on average, and a compound carries its elements' errors in proportion.", "The states at the Fermi level are averaged over about 0.1 eV.", "The formation energy is relative to hcp Sc (ferromagnetic in r²SCAN, unlike the real metal; the moments lower that metal by about 40 meV per Sc atom), fcc Rh and tetragonal In."], "values": {"formation_energy_eV_per_atom": -0.913, "energy_above_hull_meV_per_atom": 13, "cohesive_energy_eV_per_atom": 5.24, "band_gap_eV": 0.0, "states_at_fermi_level_per_eV_per_atom": 0.11, "unenhanced_sommerfeld_coefficient_mJ_per_K2_per_mol_of_atoms": 0.26, "density_g_per_cm3": 9.31, "volume_Å3_per_atom": 16.3, "magnetic_order": "none", "dimensions_of_bonding": 3, "is_polar": false, "nearest_neighbours_Å": {"Rh–In": 2.77, "Sc–Rh": 2.77}, "neighbours": {"Sc": "8 Rh at 2.77 Å, 4 In at 3.10 Å and 2 Sc at 3.39 Å", "Rh": "4 Sc at 2.77 Å, 4 In at 2.77 Å and 4 Rh at 3.10 Å", "In": "8 Rh at 2.77 Å and 4 Sc at 3.10 Å"}, "shortest_distances_of_other_pairs_Å": {"In–In": 3.39}, "lowest_mixture_of_other_formulas": [{"formula": "ScRh3In2", "space_group": "P-3m1", "share_of_atoms": 0.5, "formation_energy_eV_per_atom": -0.789, "structure_is_from": "Alexandria"}, {"formula": "Sc2Rh3In", "space_group": "P-3m1", "share_of_atoms": 0.5, "formation_energy_eV_per_atom": -0.972, "structure_is_from": "Alexandria"}], "energy_above_that_mixture_meV_per_atom": -32}, "structure": {"cell": {"a": 4.387, "c": 3.389}, "sites": [["Sc", "1a", 0, 0, 0], ["Rh", "2e", 0, 0.5, 0.5], ["In", "1c", 0.5, 0.5, 0]], "relaxed_in": "r²SCAN", "before_relaxation": {"source": "a calculated one from the Open Quantum Materials Database", "space_group": "P4/mmm", "cell": {"a": 4.413, "c": 3.427}, "sites": [["Sc", "1a", 0, 0, 0], ["Rh", "2e", 0, 0.5, 0.5], ["In", "1c", 0.5, 0.5, 0]]}}, "notes_on_the_results": {"notes": ["The crystal lies 13 meV per atom above another structure of this formula, one from the Materials Project in space group Fm-3m. That structure has a formation energy of −0.926 eV per atom and 16.3 Å³ per atom, and is listed with 4 atoms in its primitive cell. On its own mesh of k-points, that structure's gap is zero in r²SCAN.", "No lower state came from starting with parallel spins.", "Its electrons could fill whole bands, but these overlap the next by at least 1.23 eV."]}, "run_times": {"relaxation_and_ground_state": ["The learned potential PET-MAD, first guess at the structure, which DFT may not use (4 atoms): 11 s on 4 vCPUs (AMD EPYC).", "r²SCAN single point, 4 runs (4 atoms): from 4 s (448 k-points, light settings) to 7 s (448 k-points, spin-polarised, light settings) on 4 vCPUs (AMD EPYC), summing to 21 s.", "r²SCAN relaxation (4 atoms, 588 k-points, 4 steps): 9 s on 4 vCPUs (AMD EPYC).", "r²SCAN relaxation (4 atoms, 3,146 k-points, 4 steps): 6 s on 16 vCPUs (AMD EPYC).", "r²SCAN single point with band energies (4 atoms, 686 k-points, bands at 312 k-points): 9 s on 4 vCPUs (AMD EPYC).", "Together these used 4.9 vCPU-minutes."]}}